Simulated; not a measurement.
{"formula": "CuCrO2", "space_group": "C2/m", "property": "orbital make-up of the electronic states", "method": {"name": "r²SCAN+U (U = 1 eV on Cr), with Löwdin's projections of the states", "program": "our DFT code", "known_error": "In our tests on eleven compounds of Cr to Ni, VASP's U, which acts on other orbitals than our DFT code's, gave the d states 1 to 9 points more of the valence edge, in one made the lowest empty state another band's, and moved the d states' centre up by up to 0.4 eV and the anion's p down by up to 0.6 in the five where those were compared, while another choice of orbitals often changes a share by 10 to 60% of itself."}, "notes": ["Our DFT code projects the states on free atoms' orbitals, made orthogonal by Löwdin's method, and our own script averages over energy, so counts and shares are approximate.", "A shell's centre is the mean energy of the middle 80% of its filled states, over all its element's atoms, and its marks are the means around their 10% and 90% points. Its count includes its share of the bonds, so a formally empty shell has one too.", "What a shell has below the lowest energy that is counted, as in the 2s bands of N, O and F, is left out, so its count can be short.", "Energies are from the valence-band top, and states are counted down to −12 eV. A shell may have gaps between its marks, so its centre is a mean and needn't be a level. Weight in a distant band can pull a mark far out, and the centre too.", "The U lowers the filled states of the shell that it acts on and raises the empty ones, so these figures depend on its size.", "The shares of the highest filled and the lowest empty state are means over any states that are degenerate with them. Those within 0.3 eV can differ, since a flatter band nearby can outweigh that state.", "The rest of the states lies in shells that aren't named, such as most elements' outer s, or in no orbital, as between the atoms. Most metals' empty p shells aren't projected on, so their neighbours' counts and shares take in part of that weight.", "The remaining notes are on the crystal's structure and ground state.", "In our tests on oxides, the gap in r²SCAN with a U missed measured ones by 0.5 eV on average, and was about as often too wide as too narrow.", "r²SCAN+U can choose the wrong magnetic order, or give one to a crystal that really has none."], "values": {"filled_shells": {"Cu 3d": {"electrons_per_atom": 9.6, "centre_eV": -1.59, "lower_mark_eV": -3.6, "upper_mark_eV": -0.7}, "Cr 3d": {"electrons_per_atom": 4.1, "centre_eV": -3.0, "lower_mark_eV": -6.5, "upper_mark_eV": -1.0}, "O 2p": {"electrons_per_atom": 5.1, "centre_eV": -4.89, "lower_mark_eV": -6.8, "upper_mark_eV": -2.0}}, "shares_within_0.3_eV_of_the_valence_band_top_percent": {"Cu 3d": 68, "O 2p": 13, "Cr 3d": 6, "the rest": 12}, "shares_within_0.3_eV_of_the_conduction_band_bottom_percent": {"Cr 3d": 51, "Cu 3d": 10, "O 2p": 8, "the rest": 31}, "shares_of_the_highest_filled_state_percent": {"Cu 3d": 64, "O 2p": 12, "Cr 3d": 12, "the rest": 12}, "shares_of_the_lowest_empty_state_percent": {"Cr 3d": 52, "Cu 3d": 11, "O 2p": 5, "the rest": 32}}, "structure": {"cell": {"a": 5.118, "b": 2.989, "c": 5.939, "beta": 106.38}, "sites": [["Cu", "2a", 0, 0, 0], ["Cr", "2d", 0, 0.5, 0.5], ["O", "4i", 0.1065, 0, 0.3223]], "relaxed_in": "r²SCAN+U (U = 1 eV on Cr)", "starting_structure": "a calculated one from the Open Quantum Materials Database"}, "ground_state": {"method": "r²SCAN+U", "program": "our DFT code", "energy_above_hull_meV_per_atom": 0, "magnetic_order": "antiferromagnetic"}, "notes_on_the_results": {"notes": ["The remaining notes are on the crystal's structure and ground state.", "The crystal's structure is within 0.1 Å of space group R-3m."]}, "run_times": {"this_property": ["Our DFT code, r²SCAN+U single point with density of states (8 atoms, 225 k-points, 2,090-point k-mesh for the density of states, spin-polarised): 30 s on 16 vCPUs (AMD EPYC)."]}}